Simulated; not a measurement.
{"formula": "Zr2Fe12As7", "space_group": "Pm", "property": "orbital make-up of the electronic states", "method": {"name": "r²SCAN, with Löwdin's projections of the states", "program": "our DFT code", "known_error": "In our tests on 61 crystals, our DFT code and VASP agreed within 0.05 eV on a centre and 1 point on a share nine times in ten, but another choice of orbitals often changes a share by 10 to 60% of itself, and typically moves a centre by 0.1 eV, or by 0.3 for an early metal's d and 0.7 for a metal's p."}, "notes": ["Our DFT code projects the states on free atoms' orbitals, made orthogonal by Löwdin's method, and our own script averages over energy, so counts and shares are approximate.", "A shell's centre is the mean energy of the middle 80% of its filled states, over all its element's atoms, and its marks are the means around their 10% and 90% points. Its count includes its share of the bonds, so a formally empty shell has one too.", "Energies are from the Fermi level, and states are counted down to −12 eV, or −17 for Zr 4d, As 4s and As 4p. A shell may have gaps between its marks, so its centre is a mean and needn't be a level. Weight in a distant band can pull a mark far out, and the centre too.", "Densities of states are of both spins, and are converged to about 5%, except beside narrow peaks and in dips. Those at the Fermi level are averaged over about 0.1 eV, so beside a steep edge they take in its tail.", "The rest of the states lies in shells that aren't named, such as most elements' outer s, or in no orbital, as between the atoms. Most metals' empty p shells aren't projected on, so their neighbours' counts and shares take in part of that weight.", "The remaining notes are on the crystal's structure and ground state.", "r²SCAN puts the magnetic metals Cr, Fe and Co too low in energy beside many of their compounds, so one that has been made can seem unstable, most of all where that element is among its competing phases.", "r²SCAN can give a metal moments that are too large, or that the real one lacks, and can choose the wrong order."], "caution": "The crystal's structure or ground state is in some doubt; see the notes after the results.", "structure": {"cell": {"a": 9.765, "b": 3.566, "c": 9.877, "beta": 119.58}, "sites": [["Zr", "1a", 0, 0, 0], ["Zr", "1b", 0.3351, 0.5, 0.6617], ["Fe", "1a", 0.1208, 0, 0.741], ["Fe", "1a", 0.2688, 0, 0.3719], ["Fe", "1a", 0.3927, 0, 0.1673], ["Fe", "1a", 0.6221, 0, 0.884], ["Fe", "1a", 0.7814, 0, 0.6174], ["Fe", "1a", 0.8403, 0, 0.2238], ["Fe", "1b", 0.0549, 0.5, 0.3017], ["Fe", "1b", 0.2502, 0.5, 0.948], ["Fe", "1b", 0.512, 0.5, 0.3996], ["Fe", "1b", 0.5947, 0.5, 0.135], ["Fe", "1b", 0.702, 0.5, 0.7577], ["Fe", "1b", 0.8839, 0.5, 0.4849], ["As", "1a", 0.0842, 0, 0.4851], ["As", "1a", 0.4036, 0, 0.9176], ["As", "1a", 0.5225, 0, 0.6013], ["As", "1a", 0.6772, 0, 0.3431], ["As", "1b", 0.2285, 0.5, 0.1871], ["As", "1b", 0.8007, 0.5, 0.0418], ["As", "1b", 0.9625, 0.5, 0.7667]], "relaxed_in": "r²SCAN", "starting_structure": "a guess, made by putting other elements into another crystal's structure, and relaxing or resizing it with learned potentials"}, "values": {"filled_shells": {"Zr 4d": {"electrons_per_atom": 3.3, "centre_eV": -3.08, "lower_mark_eV": -8.2, "upper_mark_eV": -0.6}, "Fe 3d": {"electrons_per_atom": 6.7, "centre_eV": -3.06, "lower_mark_eV": -5.2, "upper_mark_eV": -1.0}, "As 4s": {"electrons_per_atom": 1.6, "centre_eV": -12.84, "lower_mark_eV": -13.7, "upper_mark_eV": -8.8}, "As 4p": {"electrons_per_atom": 4.0, "centre_eV": -5.05, "lower_mark_eV": -7.2, "upper_mark_eV": -1.8}}, "states_at_the_fermi_level_per_eV_per_atom": 0.44, "mean_states_per_eV_per_atom_in_ranges_from_the_fermi_level": {"−1.5 to 0 eV": 0.61, "−0.3 to 0 eV": 0.49, "0 to 0.3 eV": 0.52, "0 to 1.5 eV": 0.98}, "shares_at_the_fermi_level_percent": {"Fe 3d": 75, "Zr 4d": 11, "As 4p": 7, "As 4s": 1, "the rest": 6}, "states_at_the_fermi_level_per_eV_per_atom_of_its_element": {"Zr 4d": 0.53, "Fe 3d": 0.57, "As 4s": 0.012, "As 4p": 0.093}}, "ground_state": {"method": "r²SCAN", "program": "our DFT code", "energy_above_hull_meV_per_atom": 76, "magnetic_order": "ferrimagnetic"}, "notes_on_the_results": {"notes": ["Within 1.5 eV of the Fermi level the density of states, per eV and atom and averaged over about 0.1 eV, is highest (1.34) at +0.90 eV. Within 1.5 eV of the Fermi level it is lowest (0.44) at the Fermi level.", "The remaining notes are on the crystal's structure and ground state.", "The crystal's relaxation began in space group P-6 with 21 atoms in the primitive cell, and didn't keep that symmetry.", "Against the structure on which the magnetic orders were first compared, the lowest one's relaxation strains the crystal by up to 1.4% and shifts atoms by up to 0.14 Å."]}, "run_times": {"this_property": ["Our DFT code, r²SCAN single point with density of states (21 atoms, 200 k-points, 1,152-point k-mesh for the density of states, spin-polarised): 17 min on 16 vCPUs (Intel Xeon)."]}}